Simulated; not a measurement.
{"formula": "W2MnB2", "space_group": "P4/mbm", "property": "surface energy and work function", "of": {"face": "(1 1 0)", "terminations": ["W, with 2 Mn at 0.59 Å beneath it as cut", "B, with W2B2 at 0.93 Å beneath it as cut"]}, "method": {"name": "r²SCAN on a slab", "program": "dft", "known_error": "In our r²SCAN tests on four faces of Fe and Ni, work functions were 0.25 to 1.0 eV too low, and Fe's mean surface energy matched measurement; other magnets' are untested."}, "notes": ["The slab was started in the crystal's magnetic order, and no other was tried at the face.", "The surface stress is rough: in our test on one face of a metal, it went from 0.8 to 1.9 N/m with the mesh and the thickness.", "The moments are sizes, for each element's outermost atoms, however deep those lie. Each is within a sphere whose radius is about 0.4 of its atom's shortest bond, so a change in that bond at the face changes the value by that alone.", "The cut breaks 23.2 W–B (2.33 to 2.34 Å), 19.3 W–W (2.91 to 3.01 Å), 15.4 Mn–B (2.33 Å) and 15.4 W–Mn (2.65 Å) bonds per nm², for the two new faces together.", "The slab's two sides differ, so its energy and stress are their means, and any pair of numbers is in the order of the terminations.", "The slab is bare and stoichiometric. A learned potential (PET-OMat) chose its cut and starting positions, from which r²SCAN relaxed it, with its middle held. A reconstruction may have been missed, and no other thickness was tried.", "The values leave out spin–orbit coupling.", "The remaining notes are on the crystal's structure and ground state.", "r²SCAN can give a metal moments that are too large, or that the real one lacks, and can choose the wrong order."], "caution": "The crystal's structure or ground state is in some doubt; see the notes after the results.", "values": {"mean_surface_energy_J_per_m2": 3.57, "work_function_eV": [4.58, 4.99], "mean_tensile_surface_stress_averaged_over_directions_N_per_m": 4.0, "outer_atoms_move_out_from_slab_middle_A": [{"W": -0.17}, {"B": -0.2}], "moment_within_spheres_of_topmost_atoms_μB": [{"Mn": 3.13}, {"Mn": 2.34}], "their_moment_within_spheres_in_the_crystal_μB": [{"Mn": 2.43}, {"Mn": 2.43}]}, "structure": {"cell": {"a": 5.789, "c": 3.165}, "sites": [["W", "4g", 0.1776, 0.6776, 0], ["Mn", "2b", 0, 0, 0.5], ["B", "4h", 0.3869, 0.8869, 0.5]], "relaxed_in": "r²SCAN", "starting_structure": "a measured one from the Crystallography Open Database", "slab": {"atoms": 30, "thickness_A": 12.3, "surface_cell": {"a": 3.17, "b": 8.19, "gamma": 90.0}}}, "ground_state": {"method": "r²SCAN", "program": "dft", "energy_above_hull_meV_per_atom": 0, "magnetic_order": "antiferromagnetic"}, "notes_on_the_results": {"notes": ["Another cut of this face gives 3.56 J/m², as the mean of its two sides.", "The remaining notes are on the crystal's structure and ground state.", "Learned potentials relaxed some other structures of this formula and put them higher, and DFT didn't calculate them, so one may still be lower."]}, "run_times": {"this_property": ["The learned potential PET-OMat, first guess at the structure, which DFT may not use (10 atoms): 8 s on 4 vCPUs (AMD EPYC).", "The learned potential PET-OMat, screening and relaxations of candidate slabs, 3 runs (at most 96 atoms): from 39 s (1 face) to 1.7 min (11 faces) on 16 vCPUs (Intel Xeon), summing to 3.1 min.", "r²SCAN relaxation in a fixed cell, 5 runs (spin-polarised, cell with vacuum): from 74 s (40 atoms, 48 k-points, 5 steps) to 3.8 min (60 atoms, 30 k-points, 6 steps) on 16 vCPUs (AMD EPYC), summing to 10 min.", "r²SCAN single point, 10 runs (spin-polarised): from 30 s (10 atoms, 2,016 k-points) to 3.4 min (60 atoms, 63 k-points, cell with vacuum) on 16 vCPUs (AMD EPYC), summing to 14 min.", "Together these used 7.2 vCPU-hours.", "These runs were for 5 cuts of its faces together."]}}